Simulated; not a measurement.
{"property": "formation energy and charge levels of a defect in a 2D semiconductor or insulator", "host": "monolayer MoTe₂ (2H)", "formula": "MoTe2", "defect": "N on a site of Te beside N on a site of Te in the same plane of atoms", "symbol": "N_Te–N_Te", "series": ["Atoms on a site of Te, beside another of the same in the same plane of atoms, in monolayer MoTe₂, with what is put in changing", "Monolayers with N on the site of an anion beside N on the site of an anion in the same plane of atoms, with the host changing"], "method": "Plane-wave PAW DFT in our DFT code, on a free-standing monolayer that repeats only in its plane, with no symmetry and no vibrations. r²SCAN+rVV10 made 70 rough relaxations in a cell of 36 sites at one k-point, from different sites, remade bonds, random moves and net spins, and from the lowest neutral shapes among 120 relaxations in the learned potential PET-MAD and in another. r²SCAN+rVV10 relaxed the lowest few at each charge in the main cell of 108 sites at Γ, and HSE06, which has no dispersion here, relaxed the lowest few of those, and each charge's shape at the next. r²SCAN+rVV10 also tried HSE06's lowest. rev-vdW-DF2 relaxed only r²SCAN+rVV10's lowest, or failing that HSE06's. Each of these three functionals has its own lattice, which is held. Forces were brought under 0.025 eV/Å. The charges from −2 to +2 were tried. The screened hybrid is a single point on HSE06's structure. It is r²SCAN with a share of exact exchange that follows the sheet's calculated screening, from 5% at short range to 100% at long range. Spin–orbit coupling is only in the values that name it, which are single points with any moment along the normal. Each listed charge's lowest state in the main cell was tested by our DFT code's search for lower electronic states. A charged cell is corrected to a lone defect by our own form of the dielectric-slab correction (after Komsa and others, Phys. Rev. X 4, 031044), with r²SCAN+rVV10's static polarisabilities and the far atoms' potentials.", "lab_check_and_known_error": "This kind missed its lab check for levels, sites and ionisation energies, and passed it for the type of doping. The levels were measured by tunnelling in Mo and W dichalcogenides on substrates, while these sheets are free, and are themselves uncertain by 0.1 to 0.35 eV. With spin–orbit shifts added, HSE06's one-electron levels missed 21 measured depths by 0.30 eV on average (14% of the gap, against a mark of 10%), mostly by being shallower, and ordered 87% of clearly different pairs rightly. Its charge transition levels missed 12 by 0.29 eV (15%), the screened hybrid's by 0.27 (14%), and both ordered only 55% rightly. HSE06 had the measured type of doping in 24 of 26 cases, and the site, shape or spin in 10 of 14, some of them measured on thicker crystals, and two hosts' ionisation energies missed by 3% on average. Before doubtful measurements were set aside those were 25 of 29, 10 of 15 and, for three hosts, 6%. No formation energy was checked against a measurement. In r²SCAN+rVV10, and mostly in Mo and W dichalcogenides, a cell about twice as large moved formation energies and levels by 0.02 eV on average (under 1% of the mean energy or gap), though a shallow carrier's can move by 0.2. In that functional VASP repeated 49 formation energies to 0.02 eV on average (0.7% of their mean size), and 99 levels to under 0.01 eV (0.3% of the gap). In 59 cases from across this kind, a search with three times the starts found an HSE06 state that was over 0.1 eV lower (4% of a typical gap) at 10 of 195 charges, by up to 0.85 eV, though at none in a Mo or W dichalcogenide.", "definitions": "A defect counts as named while its guests stay near their sites and no other atom leaves its own by most of a bond. Other defects of the same atoms, such as swaps, weren't searched in full. Charge transition levels are thermodynamic, between the lowest shapes and spins found at each charge, and include the weakly screened energy of charging a sheet in vacuum. Of the band gaps, only the screened hybrid's and G₀W₀'s have that energy too, so a level just beyond another method's edge (a negative depth) can be inside a free sheet's gap. The screened hybrid's depths can be a few tenths of an eV too large, as its gap is mostly wider than G₀W₀'s and lacks spin–orbit coupling. A substrate or a dielectric would narrow the gap, and make donors and acceptors shallower. A carrier spreads over the cell if its mean weight on the outer half of the atoms is over 60% of that on all. A charge that is only such a carrier isn't counted, and a method that doesn't hold a charge has no value for its levels. A defect that is positive at mid-gap acts as a donor, and one that is negative as an acceptor, while a neutral one may still be a deep trap. There two charges are given where a level lies within 0.1 eV, and a neutral defect's spread carrier counts as given up. The screening length is 2π times the in-plane polarisability. One-electron levels are Kohn–Sham eigenvalues above that method's valence band, aligned by the far atoms with no charge correction. They're among the ten bands on either side of the last filled one, less those that spread over the cell. Without spin or spin–orbit coupling each holds two electrons. HSE06's solid reservoirs have r²SCAN+rVV10's cells, which are scaled to its own minimum unless they hold layers, chains or molecules. In a limit that is rich in one of the host's elements, the monolayer sets the other's, and no further compound is considered. A method in which the monolayer is unstable against its elements has no such limits. Heights count from the bent sheet, and nearest atoms are in Å from the defect's middle, with z along the normal. Moments are Hirshfeld's. A small v is a vacancy.", "notes": ["In HSE06 the level to the charge +2 lies well inside the valence band, and isn't listed.", "In the screened hybrid the charge -2 is stable over less than 0.15 eV, which is within the method's error."], "host_values": {"lattice_constants_Å": {"HSE06": [3.512], "r²SCAN+rVV10": [3.54], "rev-vdW-DF2": [3.538]}, "bonds_in_HSE06_Å": {"Mo–Te": [2.7]}, "band_gap_eV": {"HSE06": 1.57, "screened hybrid": 1.9, "r²SCAN+rVV10": 1.17, "rev-vdW-DF2": 1.11, "r²SCAN+rVV10 with spin–orbit coupling": 1.04, "G₀W₀ from r²SCAN, on HSE06's structure": 1.67}, "valence_band_from_the_vacuum_eV": {"HSE06": -5.22, "screened hybrid": -5.4, "r²SCAN+rVV10": -5.08, "rev-vdW-DF2": -5.08, "r²SCAN+rVV10 with spin–orbit coupling": -4.95}, "static_screening_length_in_r²SCAN+rVV10_Å": 67.6, "carriers_trapped_by_the_perfect_sheet": {"about": "In the same cells and methods, the sheet with no defect was searched for a pair of holes or of electrons that traps itself, from joined atoms and broken bonds, and in HSE06 for a single carrier, from a few distortions. A positive depth means that they are lower trapped than in the band, and a negative one that the state is metastable. No barrier to trapping was calculated, and none of this was checked against a measurement.", "states": [{"carriers": "an electron", "structure_in_HSE06": "No bond is made or broken. The largest moment is 0.78 μB, on Mo.", "transition": "(0/-1)", "below_the_conduction_band_eV": {"HSE06": -0.06, "screened hybrid": 0.02}}, {"carriers": "two electrons", "structure_in_HSE06": "No bond is made or broken. The largest moment is 0.80 μB, on Mo.", "transition": "(0/-2)", "below_the_conduction_band_eV": {"HSE06": -0.33, "screened hybrid": -0.24}}]}, "formation_energy_eV_per_formula_unit": {"HSE06": -1.0, "r²SCAN+rVV10": -0.66, "rev-vdW-DF2": -0.53}}, "formation_energy_when_neutral_eV": {"from N₂ gas and solid Te (P3_121)": {"HSE06": 2.37, "r²SCAN+rVV10": 1.44, "rev-vdW-DF2": 1.14}, "on the two limits": "They are lower bounds, since a guest's own compounds with the host's elements may form first, which can raise them by several eV.", "Mo-rich, with N from N₂ gas": {"HSE06": 1.37, "r²SCAN+rVV10": 0.78, "rev-vdW-DF2": 0.61}, "Te-rich, with N from N₂ gas": {"HSE06": 2.37, "r²SCAN+rVV10": 1.44, "rev-vdW-DF2": 1.14}}, "energy_to_part_it_into_its_two_neutral_defects_eV": {"HSE06": 0.17, "r²SCAN+rVV10": 0.18, "rev-vdW-DF2": 0.24}, "charge_with_the_Fermi_level_at_mid_gap": {"HSE06": "0", "screened hybrid": "0", "r²SCAN+rVV10": "0", "rev-vdW-DF2": "0"}, "charges_stable_within_the_gap": {"HSE06": [0, -1], "screened hybrid": [1, 0, -1, -2]}, "charge_transition_levels": [{"transition": "(+1/0)", "from_the_vacuum_eV": {"HSE06": -5.24, "screened hybrid": -5.22, "r²SCAN+rVV10": -5.23, "rev-vdW-DF2": -5.28, "r²SCAN+rVV10 with spin–orbit coupling": -5.19}, "above_the_valence_band_eV": {"HSE06": -0.02, "screened hybrid": 0.18, "r²SCAN+rVV10": -0.16, "rev-vdW-DF2": -0.2, "r²SCAN+rVV10 with spin–orbit coupling": -0.24}, "below_the_conduction_band_eV": {"HSE06": 1.59, "screened hybrid": 1.72, "r²SCAN+rVV10": 1.33, "rev-vdW-DF2": 1.31, "r²SCAN+rVV10 with spin–orbit coupling": 1.28}}, {"transition": "(0/-1)", "from_the_vacuum_eV": {"HSE06": -4.3, "screened hybrid": -4.29, "r²SCAN+rVV10": -4.3, "rev-vdW-DF2": -4.31, "r²SCAN+rVV10 with spin–orbit coupling": -4.28}, "above_the_valence_band_eV": {"HSE06": 0.92, "screened hybrid": 1.11, "r²SCAN+rVV10": 0.78, "rev-vdW-DF2": 0.77, "r²SCAN+rVV10 with spin–orbit coupling": 0.67}, "below_the_conduction_band_eV": {"HSE06": 0.65, "screened hybrid": 0.79, "r²SCAN+rVV10": 0.4, "rev-vdW-DF2": 0.34, "r²SCAN+rVV10 with spin–orbit coupling": 0.37}}, {"transition": "(-1/-2)", "from_the_vacuum_eV": {"HSE06": -3.64, "screened hybrid": -3.62, "r²SCAN+rVV10": -3.65, "rev-vdW-DF2": -3.69, "r²SCAN+rVV10 with spin–orbit coupling": -3.63}, "above_the_valence_band_eV": {"HSE06": 1.58, "screened hybrid": 1.78, "r²SCAN+rVV10": 1.42, "rev-vdW-DF2": 1.39, "r²SCAN+rVV10 with spin–orbit coupling": 1.31}, "below_the_conduction_band_eV": {"HSE06": -0.01, "screened hybrid": 0.13, "r²SCAN+rVV10": -0.25, "rev-vdW-DF2": -0.28, "r²SCAN+rVV10 with spin–orbit coupling": -0.28}, "notes_on_the_results": {"caution": ["In HSE06 and the screened hybrid the perfect sheet's own level for trapped electrons is deeper than this one or within 0.2 eV of it, so in this step the defect holds them little better, if at all."]}}], "agreement_of_the_methods": "HSE06, r²SCAN+rVV10 and rev-vdW-DF2 agree on the sign of the formation energy from the elements, and span 1.23 eV, or 52% of the largest. HSE06, screened hybrid, r²SCAN+rVV10 and rev-vdW-DF2 agree on its charge at mid-gap. From the vacuum, the 4 functionals' (+1/0) levels span 0.06 eV, or 4% of HSE06's gap. From the vacuum, the 4 functionals' (0/-1) levels span 0.02 eV, or 1% of HSE06's gap. From the vacuum, the 4 functionals' (-1/-2) levels span 0.07 eV, or 4% of HSE06's gap.", "states": [{"charge": 1, "method": "HSE06", "net_spin_μB": 1, "structure": "One N lies 1.07 Å inwards and 0.11 Å sideways from a site of Te, with 3 Mo at 1.94 and 2.00 (×2) Å. One N lies 1.07 Å inwards and 0.11 Å sideways from a site of Te, with 3 Mo at 1.94 and 1.99 (×2) Å. The two sites are 3.51 Å apart, in one plane of atoms. Of the host's atoms, these have drawn together: Mo–Mo from 3.51 to 3.06 Å, Mo–Mo from 3.51 to 3.07 Å (×2) and Mo–Mo from 3.51 to 3.08 Å. The sheet bends by 0.2 Å across the cell. The N and the other N are 3.30 Å apart.", "largest_moments_μB": ["Mo 0.46", "Mo 0.26", "Mo 0.23", "Mo 0.10", "N 0.09", "Mo 0.09", "N 0.08"], "Bader_charges_e": ["N -1.22", "N -1.22"], "one_electron_levels_in_the_gap_eV": {"HSE06": ["0.71: up, empty, 51% on Mo, 37% on Te, 12% on N", "0.48: down, empty, 62% on Mo, 28% on Te, 10% on N", "0.78: down, empty, 50% on Mo, 38% on Te, 13% on N", "1.42: down, empty, 83% on Mo, 15% on Te"], "r²SCAN+rVV10 with spin–orbit coupling": ["0.07: empty", "0.35: empty", "0.41: empty"]}, "charge_correction_eV": 0.62, "nearest_atoms": ["N 0.82 -1.43 0.56", "N -0.82 1.43 0.56", "Mo 2.42 -0.63 -0.20", "Mo 0.67 2.41 -0.20", "Mo -2.41 2.38 -0.19", "Mo 0.86 -3.27 -0.19", "Mo -0.63 -0.36 -0.30", "Te -0.85 1.55 -2.31", "Te 0.91 -1.51 -2.31", "Te 2.45 1.42 1.63", "Te -2.40 -1.38 1.57", "Te 2.57 -4.42 1.65", "Te -2.55 4.43 1.65", "Te -0.79 -4.41 1.70", "Te -4.21 1.52 1.70", "Te 0.87 4.43 1.66", "Te 4.27 -1.46 1.66", "Mo -2.58 -3.51 -0.08", "Mo -4.33 -0.48 -0.08"]}, {"charge": 0, "method": "HSE06", "net_spin_μB": 0, "structure": "One N lies 1.05 Å inwards and 0.12 Å sideways from a site of Te, with 3 Mo at 1.96, 1.98 and 2.00 Å. One N lies 1.06 Å inwards and 0.12 Å sideways from a site of Te, with 3 Mo at 1.96 (×2) and 2.00 Å. The two sites are 3.51 Å apart, in one plane of atoms. Of the host's atoms, these have drawn together: Mo–Mo from 3.51 to 3.08 Å (×2) and Mo–Mo from 3.51 to 3.09 Å (×2). The sheet bends by 0.2 Å across the cell. The N and the other N are 3.28 Å apart.", "Bader_charges_e": ["N -1.24", "N -1.24"], "one_electron_levels_in_the_gap_eV": {"HSE06": ["0.04: filled, 63% on Mo, 28% on Te, 9% on N", "0.84: empty, 50% on Mo, 38% on Te, 12% on N"], "r²SCAN+rVV10 with spin–orbit coupling": ["0.45 (×2): empty"]}, "nearest_atoms": ["N 0.82 -1.42 0.56", "N -0.82 1.42 0.56", "Mo 0.84 -3.23 -0.17", "Mo -2.38 2.35 -0.17", "Mo -0.62 -0.35 -0.28", "Mo 0.71 2.43 -0.25", "Mo 2.45 -0.60 -0.25", "Te 0.91 -1.51 -2.32", "Te -0.86 1.54 -2.32", "Te 2.41 1.39 1.61", "Te -2.40 -1.38 1.57", "Te 4.24 -1.46 1.66", "Te 0.86 4.40 1.65", "Te -4.21 1.52 1.71", "Te -0.79 -4.41 1.71", "Te -2.55 4.43 1.63", "Te 2.56 -4.42 1.64", "Mo -2.60 -3.52 -0.07", "Mo -4.34 -0.49 -0.07", "Te -2.59 -1.49 -1.85"], "next_states_found": [{"higher_by_eV": {"HSE06": 0.25}, "net_spin_μB": 2, "structure": "One N lies 1.04 Å inwards and 0.12 Å sideways from a site of Te, with 3 Mo at 1.89, 2.02 and 2.04 Å. One N lies 1.04 Å inwards and 0.13 Å sideways from a site of Te, with 3 Mo at 1.89, 2.02 and 2.04 Å. The two sites are 3.51 Å apart, in one plane of atoms. Of the host's atoms, these have drawn together: Mo–Mo from 3.51 to 3.04 Å (×2), Mo–Mo from 3.51 to 3.06 Å and Mo–Mo from 3.51 to 3.07 Å. The sheet bends by 0.2 Å across the cell. The N and the other N are 3.28 Å apart."}]}, {"charge": -1, "method": "HSE06", "net_spin_μB": 1, "structure": "One N lies 1.03 Å inwards and 0.13 Å sideways from a site of Te, with 3 Mo at 1.98 (×2) and 2.01 Å. One N lies 1.03 Å inwards and 0.13 Å sideways from a site of Te, with 3 Mo at 1.98 (×2) and 2.00 Å. The two sites are 3.51 Å apart, in one plane of atoms. Of the host's atoms, these have drawn together: Mo–Mo from 3.51 to 3.06 Å (×2) and Mo–Mo from 3.51 to 3.08 Å (×2). The sheet bends by 0.2 Å across the cell. The N and the other N are 3.26 Å apart.", "largest_moments_μB": ["Mo 0.12", "Mo 0.12", "Mo 0.12", "Te 0.11", "N 0.10", "N 0.10", "Mo 0.08"], "Bader_charges_e": ["N -1.24", "N -1.24"], "one_electron_levels_in_the_gap_eV": {"HSE06": ["0.06: up, filled, 66% on Mo, 28% on Te, 6% on N", "0.49: up, filled, 49% on Mo, 37% on Te, 13% on N", "0.18: down, filled, 58% on Mo, 30% on Te, 12% on N", "1.00: down, empty, 50% on Mo, 38% on Te, 12% on N"], "r²SCAN+rVV10 with spin–orbit coupling": ["0.06: filled", "0.38: filled", "0.59: empty"]}, "charge_correction_eV": 0.66, "nearest_atoms": ["N 0.82 -1.41 0.58", "N -0.82 1.41 0.58", "Mo 0.84 -3.23 -0.18", "Mo -2.37 2.34 -0.18", "Mo 2.43 -0.61 -0.24", "Mo 0.69 2.41 -0.24", "Mo -0.64 -0.37 -0.32", "Te 0.90 -1.50 -2.33", "Te -0.85 1.53 -2.33", "Te 2.42 1.40 1.61", "Te -2.38 -1.37 1.60", "Te 4.23 -1.45 1.66", "Te 0.86 4.39 1.66", "Te -2.55 4.41 1.64", "Te 2.55 -4.42 1.64", "Te -4.21 1.53 1.69", "Te -0.78 -4.41 1.69", "Mo -2.58 -3.51 -0.08", "Mo -4.32 -0.48 -0.08"]}, {"charge": -2, "method": "HSE06", "net_spin_μB": 0, "structure": "One N lies 1.02 Å inwards and 0.13 Å sideways from a site of Te, with 3 Mo at 1.94, 1.96 and 2.06 Å. One N lies 1.02 Å inwards and 0.13 Å sideways from a site of Te, with 3 Mo at 1.94, 1.96 and 2.06 Å. The two sites are 3.51 Å apart, in one plane of atoms. Of the host's atoms, these have drawn together: Mo–Mo from 3.51 to 3.01 Å (×2) and Mo–Mo from 3.51 to 3.09 Å (×2). The sheet bends by 0.2 Å across the cell. The N and the other N are 3.26 Å apart.", "Bader_charges_e": ["N -1.24", "N -1.24"], "one_electron_levels_in_the_gap_eV": {"HSE06": ["0.21: filled, 62% on Mo, 30% on Te, 8% on N", "0.60: filled, 50% on Mo, 37% on Te, 13% on N"], "r²SCAN+rVV10 with spin–orbit coupling": ["0.11 (×2): filled", "0.47 (×2): filled"]}, "charge_correction_eV": 2.62, "nearest_atoms": ["N 0.82 -1.41 0.59", "N -0.82 1.41 0.59", "Mo 2.39 -0.62 -0.22", "Mo 0.66 2.38 -0.22", "Mo 0.85 -3.21 -0.19", "Mo -2.35 2.34 -0.19", "Mo -0.69 -0.40 -0.38", "Te -0.84 1.52 -2.34", "Te 0.90 -1.49 -2.34", "Te -2.34 -1.35 1.61", "Te 2.44 1.41 1.61", "Te 4.23 -1.44 1.66", "Te 0.87 4.38 1.65", "Te -2.55 4.41 1.64", "Te 2.54 -4.41 1.64", "Te -0.77 -4.40 1.67", "Te -4.20 1.53 1.67", "Mo -2.56 -3.48 -0.11", "Mo -4.29 -0.47 -0.11"], "next_states_found": [{"higher_by_eV": {"HSE06": 0.4}, "net_spin_μB": 2, "structure": "One N lies 1.03 Å inwards and 0.19 Å sideways from a site of Te, with 3 Mo at 1.96 and 1.99 (×2) Å. One N lies 1.04 Å inwards and 0.08 Å sideways from a site of Te, with 3 Mo at 1.98 (×2) and 1.99 Å. The two sites are 3.51 Å apart, in one plane of atoms. Of the host's atoms, these have drawn together: Mo–Mo from 3.51 to 3.04 Å, Mo–Mo from 3.51 to 3.05 Å (×2) and Mo–Mo from 3.51 to 3.09 Å. The sheet bends by 0.2 Å across the cell. The N and the other N are 3.23 Å apart. Its moments are opposed (a broken-symmetry state), so this isn't a true gap between multiplets."}]}], "lowest_neutral_shapes_of_the_search": [{"method": "r²SCAN+rVV10, roughly, in the small cell", "above_the_lowest_eV": 0.0, "net_spin_μB": 0, "structure": "One N lies 1.01 Å inwards and 0.11 Å sideways from a site of Te, with 3 Mo at 2.00 (×2) and 2.02 Å. One N lies 1.01 Å inwards and 0.11 Å sideways from a site of Te, with 3 Mo at 2.00 (×2) and 2.02 Å. The two sites are 3.54 Å apart, in one plane of atoms. Of the host's atoms, these have drawn together: Mo–Mo from 3.54 to 3.11 Å (×2) and Mo–Mo from 3.54 to 3.12 Å (×2). The N and the other N are 3.32 Å apart."}, {"method": "r²SCAN+rVV10, roughly, in the small cell", "above_the_lowest_eV": 2.22, "net_spin_μB": 0, "structure": "One N lies 0.96 Å inwards and 0.05 Å sideways from a site of Te, with 3 Mo at 1.94 and 2.00 (×2) Å. One N lies 0.24 Å from the sheet's middle plane, bridging two atoms, with 3 Mo at 1.90, 1.97 and 2.24 Å. A site of Te is empty, and around it Mo–Mo is 3.71 (×2) and 4.22 Å, against 3.54 Å in the perfect sheet. The two sites are 3.54 Å apart, in one plane of atoms. Of the host's atoms, these have drawn together: Mo–Mo from 3.54 to 2.94 Å, Mo–Mo from 3.54 to 3.02 Å, Mo–Mo from 3.54 to 3.08 Å and Mo–Mo from 3.54 to 3.11 Å. The N and the other N are 5.05 Å apart."}], "run_times": ["r²SCAN+rVV10 single point in our DFT code (36 atoms): 14 s on 4 vCPUs (AMD EPYC).", "r²SCAN+rVV10 rough relaxations of the search, up to eight in turn, in our DFT code, 13 runs (36 atoms): 56 to 1,091 s each on 4 vCPUs (AMD EPYC 9755).", "relaxations with a learned potential, and not DFT (36 atoms): 5 s on one shared H100.", "relaxations with the learned potential PET-MAD, and not DFT (36 atoms): 69 s on 16 vCPUs (Intel Xeon).", "r²SCAN+rVV10 single point in our DFT code, 7 runs (108 atoms): 46 to 282 s each on 16 vCPUs (AMD EPYC, AMD EPYC 9755, Intel Xeon 6975P-C).", "r²SCAN+rVV10 relaxation in our DFT code, 9 runs (108 atoms): 189 to 690 s each on 16 vCPUs (AMD EPYC 9755, Intel Xeon 6975P-C).", "HSE06 single point in our DFT code (108 atoms): 408 s on 16 vCPUs (AMD EPYC).", "HSE06 relaxation in our DFT code, 8 runs (108 atoms): 16 to 60 s each on one H100.", "HSE06 search for a lower electronic state in our DFT code, 5 runs (108 atoms): 82 to 187 s each on one H100.", "r²SCAN+rVV10 search for a lower electronic state in our DFT code, in which at least one calculation stopped for want of memory (108 atoms): 1,184 s on 16 vCPUs (Intel Xeon Platinum 8124M).", "r²SCAN+rVV10 search for a lower electronic state in our DFT code (108 atoms): 110 s on one H100.", "screened hybrid single point in our DFT code (108 atoms): 43 s on one H200.", "screened hybrid single point with a search for a lower electronic state in our DFT code, 5 runs (108 atoms): 65 to 189 s each on one H100.", "rev-vdW-DF2 single point in our DFT code (108 atoms): 52 s on 16 vCPUs (AMD EPYC).", "rev-vdW-DF2 relaxation with a search for a lower electronic state in our DFT code, 5 runs (108 atoms): 135 to 644 s each on 16 vCPUs (AMD EPYC 9755, Intel Xeon 6975P-C).", "r²SCAN+rVV10 spin–orbit single point in our DFT code (108 atoms): 17 s on one H100.", "r²SCAN+rVV10 spin–orbit single point with a search for a lower electronic state in our DFT code, 5 runs (108 atoms): 27 to 72 s each on one H100.", "r²SCAN+rVV10 search for a lower electronic state in our DFT code, 4 runs (108 atoms): 865 to 1,200 s each on 16 vCPUs (AMD EPYC 9755, Intel Xeon 6975P-C)."]}